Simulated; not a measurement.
{"formula": "SiC", "space_group": "R3m", "property": "phonon spectrum", "method": {"name": "harmonic phonons by finite displacements in r²SCAN", "program": "The DFT code for the forces and phonopy 4.13 for the interpolation, with our own scripts for the force constants and sums", "known_error": "In our tests of r²SCAN on insulators without moments, the highest optical frequency at Γ, without any longitudinal shift, was typically 1.3% from the measured one (91 crystals) and the entropy at 298 K 1.2% (62), with nine in ten within about 6 and 4%, but one soft polar mode was 30% too low."}, "notes": ["The force constants are from frozen waves at 8 distinct wavevectors, on a superlattice that is at least 12 Å across.", "The LO–TO splitting is from Born charges and ε∞ found by perturbation theory with r²SCAN.", "The optical frequencies at Γ are without the shift of the longitudinal modes.", "The sums over the modes are given whether or not the crystal survives to each temperature, and leave out anharmonicity and thermal expansion.", "An instability between the calculated wavevectors could be missed, as could a weak one to a uniform strain.", "The Debye temperature is that of a Debye spectrum with the same mean frequency, and can lie far from the usual one, which rests on the sound waves.", "The dispersion's lines are in the reciprocal axes of the conventional cell, and run from Γ up to the wave that doubles the primitive cell. A point with * is interpolated, which is least sure for the lowest branches, and can make a real mode imaginary. At ζ = 0 the longitudinal modes have their shift for that direction.", "Wavevectors q are in the reciprocal axes of the conventional cell.", "The remaining notes are on the crystal's structure and ground state.", "The gap in r²SCAN is typically 20 to 30% too narrow, by our tests."], "structure": {"cell": {"a": 3.078, "c": 37.775}, "sites": [["Si", "3a", 0, 0, 0], ["Si", "3a", 0, 0, 0.1334], ["Si", "3a", 0, 0, 0.2668], ["Si", "3a", 0, 0, 0.5334], ["Si", "3a", 0, 0, 0.7334], ["C", "3a", 0, 0, 0.05], ["C", "3a", 0, 0, 0.1833], ["C", "3a", 0, 0, 0.3167], ["C", "3a", 0, 0, 0.5835], ["C", "3a", 0, 0, 0.7835]], "relaxed_in": "r²SCAN", "starting_structure": "a calculated one from the Materials Project"}, "values": {"has_imaginary_modes": false, "highest_frequency_cm-1": 978, "optical_frequencies_at_gamma_cm-1": [170, 170, 175, 175, 260, 260, 262, 262, 335, 338, 572, 576, 770, 770, 772, 772, 788, 788, 788, 790, 790, 800, 800, 866, 867, 939, 945], "highest_longitudinal_frequency_at_gamma_cm-1": 978, "frequencies_at_zone_boundary_cm-1": {"q = (0, 0, 3/2)": [94, 94, 95, 95, 175, 175, 226, 226, 231, 231, 271, 271, 470, 477, 615, 769, 769, 775, 775, 783, 783, 797, 797, 797, 797, 845, 904, 909, 963, 966], "q = (1/2, 0, 1/2)": [271, 295, 320, 323, 337, 370, 371, 387, 393, 422, 559, 565, 596, 614, 627, 760, 763, 764, 766, 769, 770, 770, 773, 784, 793, 840, 846, 852, 861, 862], "q = (0, 1/2, 1)": [287, 288, 313, 319, 351, 353, 371, 377, 415, 418, 560, 565, 596, 608, 630, 761, 763, 764, 768, 768, 771, 772, 772, 783, 792, 839, 846, 854, 859, 863]}, "dispersion_cm-1": {"(ζ, 0, 0)": {"ζ = 0": [0, 0, 0, 170, 170, 175, 175, 260, 260, 262, 262, 335, 338, 572, 576, 770, 770, 772, 772, 788, 788, 788, 790, 790, 800, 866, 867, 939, 945, 978], "ζ = 3/4": [211, 218, 246, 254, 292, 320, 338, 346, 383, 384, 410, 438, 476, 508, 551, 761, 767, 771, 773, 775, 781, 783, 784, 786, 792, 863, 883, 900, 932, 937], "ζ = 3/2": [287, 288, 313, 319, 351, 353, 371, 377, 415, 418, 560, 565, 596, 608, 630, 761, 763, 764, 768, 768, 771, 772, 772, 783, 792, 839, 846, 854, 859, 863]}, "(ζ, ζ, 0)": {"ζ = 0": [0, 0, 0, 170, 170, 175, 175, 260, 260, 262, 262, 335, 338, 572, 576, 770, 770, 772, 772, 788, 788, 788, 790, 790, 800, 866, 867, 939, 945, 978], "ζ = 1/3*": [332, 355, 360, 367, 391, 441, 443, 459, 469, 473, 516, 544, 545, 547, 570, 739, 744, 754, 756, 760, 763, 767, 768, 810, 817, 851, 851, 867, 867, 870], "ζ = 1/2": [287, 288, 313, 319, 351, 353, 371, 377, 415, 418, 560, 565, 596, 608, 630, 761, 763, 764, 768, 768, 771, 772, 772, 783, 792, 839, 846, 854, 859, 863]}, "(0, 0, ζ)": {"ζ = 0": [0, 0, 0, 170, 170, 175, 175, 260, 260, 262, 262, 335, 338, 572, 576, 770, 770, 772, 772, 788, 788, 790, 790, 800, 800, 865, 867, 939, 945, 972], "ζ = 3/4*": [48, 48, 88, 136, 136, 204, 204, 248, 248, 258, 269, 269, 409, 529, 604, 769, 769, 774, 774, 785, 785, 793, 793, 799, 799, 851, 886, 925, 955, 970], "ζ = 3/2": [94, 94, 95, 95, 175, 175, 226, 226, 231, 231, 271, 271, 470, 477, 615, 769, 769, 775, 775, 783, 783, 797, 797, 797, 797, 845, 904, 909, 963, 966]}}, "density_of_states": {"bin_width_cm-1": 50, "percent_of_modes": [0, 0, 1, 1, 2, 6, 9, 9, 6, 4, 5, 6, 1, 0, 1, 30, 3, 12, 3, 1]}, "mean_frequency_cm-1": 602, "mean_frequency_by_element_cm-1": {"Si": 469, "C": 735}, "debye_temperature_of_the_mean_frequency_K": 1155, "widest_gap_cm-1": 109, "branch_groups": [{"branches": 15, "range_cm-1": [0, 630], "kinetic_energy_percent": {"Si": 84, "C": 16}}, {"branches": 10, "range_cm-1": [739, 817], "kinetic_energy_percent": {"C": 82, "Si": 18}}, {"branches": 5, "range_cm-1": [839, 978], "kinetic_energy_percent": {"C": 87, "Si": 13}}], "zero_point_energy_meV_per_atom": 112.0, "vibrational_free_energy_meV_per_atom": {"50 K": 112, "100 K": 112, "200 K": 110, "298 K": 104, "600 K": 58, "1000 K": -51}, "vibrational_entropy_J_per_K_mol_atoms": {"50 K": 0.1, "100 K": 0.7, "200 K": 3.9, "298 K": 8.1, "600 K": 20.3, "1000 K": 31.6}, "isochoric_heat_capacity_J_per_K_mol_atoms": {"50 K": 0.2, "100 K": 2.1, "200 K": 8.0, "298 K": 13.2, "600 K": 20.7, "1000 K": 23.3}, "isochoric_specific_heat_at_298_K_J_per_g_K": 0.66, "mean_on_site_force_constant_N_per_m": {"Si": 421, "C": 406}, "rms_displacement_along_one_axis_at_298_K_Å": {"Si": 0.049, "C": 0.054}, "rms_displacement_along_one_axis_at_0_K_Å": {"Si": 0.039, "C": 0.047}, "rms_displacement_by_axis_at_298_K_Å": {"Si": {"c": 0.049, "perpendicular to c": 0.049}, "C": {"c": 0.054, "perpendicular to c": 0.054}}}, "measured": ["Measured on SiC (3C, F-43m): Debye temperature 1200 K.", "Measured on SiC (3C, F-43m): Debye temperature 1200 K (300 K).", "Measured on SiC (phase not stated): Debye temperature 1200 K (298 K).", "Measured on SiC (α (hexagonal), P63mc): heat capacity 26.9 J/(mol K) (298 K).", "Measured on SiC (phase not stated): heat capacity 28.4 J/(mol K) (298 K).", "Measured on SiC (phase not stated): heat capacity 27 J/(mol K) (293 K, high purity).", "Measured: highest zone-centre phonon 965 cm⁻¹ (15R, Raman).", "Measured on SiC (alpha, P63mc): standard entropy 16.49 J/(mol K) (298 K).", "Measured on SiC (phase not stated): standard entropy 16.61 J/(mol K), or 8.305 J/(K·mol of atoms) (298.15 K).", "Measured on SiC (phase not stated): standard entropy 3.94 cal/(mol K) (298 K).", "Measured on SiC (cubic, F-43m): zone-centre LO phonon 972 cm⁻¹.", "Measured on SiC (β, F-43m): zone-centre LO phonon 976 cm⁻¹."], "ground_state": {"method": "r²SCAN", "program": "dft", "energy_above_hull_meV_per_atom": 0, "magnetic_order": "none"}, "notes_on_the_results": {"notes": ["The zone's boundary is listed only where a wave doubles the cell. The softest mode there has 71% of its kinetic energy on Si and 29% on C, and moves the atoms mostly perpendicular to c."]}, "run_times": {"this_property": ["r²SCAN single point (10 atoms, 512 k-points): 12 s on 4 vCPUs (AMD EPYC).", "r²SCAN single point, 140 runs: from 7 s (10 atoms, 512 k-points) to 37 s (40 atoms, 128 k-points) on 16 vCPUs (AMD EPYC), summing to 41 min.", "r²SCAN DFPT permittivity and Born charges with their ground state (10 atoms, 121 k-points, 256-point k-mesh for the density and further k-points of its own for the field's response): 13 s on 16 vCPUs (AMD EPYC).", "phonopy, phonon spectrum and thermal properties from given force constants (10 atoms): 3 s on 4 vCPUs (Intel Xeon).", "phonopy, phonon density of states from given force constants (10 atoms): 2 s on 4 vCPUs (Intel Xeon).", "phonopy, phonon dispersion from given force constants (10 atoms): 2 s on 4 vCPUs (Intel Xeon).", "Together these used 11 vCPU-hours."]}}